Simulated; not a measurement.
{"formula": "Li3CuTe2", "space_group": "Ibam", "property": "Bader charges", "method": {"name": "r²SCAN, with Bader's analysis of the density", "program": "our DFT code", "known_error": "In our tests on over 100 crystals, our DFT code's and VASP's mean charges of an element differed by 0.01 e in the median, and by about 0.3 e at most, in perchlorates, where our DFT code's match a calculation with all the electrons."}, "notes": ["A Bader charge is not an oxidation state: in a salt it's usually smaller, and in an alloy it also counts how the atoms share the space.", "Our own script averages the atoms' charges, and gives any maximum of the density on a bond between two like atoms of a non-metal or metalloid to those atoms.", "The values leave out spin–orbit coupling.", "The remaining notes are on the crystal's structure and ground state.", "r²SCAN puts Cu's and Ag's filled d levels too high, so such a compound's gap is typically 0.6 to 1.1 eV too narrow, and can close.", "With spin–orbit coupling a gap in r²SCAN is usually too narrow, so it needn't be nearer the real one than the gap without."], "values": {"mean_charges_e": {"Li": 0.88, "Cu": 0.1, "Te": -1.37}, "mean_basin_volumes_Å3": {"Li": 4.0, "Cu": 15.9, "Te": 48.3}}, "structure": {"cell": {"a": 6.605, "b": 13.517, "c": 5.588}, "sites": [["Li", "4a", 0, 0, 0.25], ["Li", "8j", 0.175, 0.3287, 0], ["Cu", "4b", 0.5, 0, 0.25], ["Te", "8j", 0.2453, 0.6217, 0]], "relaxed_in": "r²SCAN", "starting_structure": "a calculated one from the Alexandria database"}, "ground_state": {"method": "r²SCAN", "program": "our DFT code", "energy_above_hull_meV_per_atom": 51, "magnetic_order": "none"}, "run_times": {"this_property": ["Our DFT code, r²SCAN single point with Bader charges (12 atoms, 147 k-points): 10 s on 4 vCPUs (AMD EPYC)."]}}